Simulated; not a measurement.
{"formula": "C7H7NO3", "space_group": "P-1", "property": "band gap", "method": {"name": "HSE06, without phonons or spin–orbit coupling, but for the values that name the coupling", "program": "dft", "known_error": ""}, "notes": ["HSE06's band edges were sought on its k-mesh, at points where the ground state's bands lie at or near their edges, and where its own levels pointed to a narrower gap. So a place that symmetry doesn't fix is usually taken from those bands, and is only rough.", "Coordinates of k are in the reciprocal axes of the conventional cell."], "structure": {"cell": {"a": 6.127, "b": 7.178, "c": 7.694, "alpha": 111.05, "beta": 93.26, "gamma": 92.07}, "sites": [["C", "2i", 0.0645, 0.1641, 0.2921], ["C", "2i", 0.0766, 0.6753, 0.3491], ["C", "2i", 0.1273, 0.2445, 0.6195], ["C", "2i", 0.1412, 0.756, 0.6808], ["C", "2i", 0.2004, 0.1631, 0.4411], ["C", "2i", 0.2106, 0.6764, 0.5004], ["C", "2i", 0.2826, 0.7577, 0.8468], ["H", "2i", 0.1201, 0.1057, 0.1523], ["H", "2i", 0.1281, 0.6131, 0.2086], ["H", "2i", 0.1809, 0.7117, 0.9395], ["H", "2i", 0.3596, 0.1018, 0.4214], ["H", "2i", 0.3445, 0.9131, 0.9265], ["H", "2i", 0.368, 0.6117, 0.4776], ["H", "2i", 0.4362, 0.3411, 0.1048], ["O", "2i", 0.2007, 0.3183, 0.9349], ["O", "2i", 0.4463, 0.1724, 0.7503], ["O", "2i", 0.4568, 0.6322, 0.7893], ["N", "2i", 0.2675, 0.245, 0.7763]], "relaxed_in": "r²SCAN+rVV10", "starting_structure": "a measured one from the Crystallography Open Database"}, "values": {"band_gap_eV": 3.06, "gap_type": "indirect", "valence_top_at": "zone-boundary point k = (0, 0, 0.5)", "conduction_bottom_at": "near k = (0.45, 0.19, −0.54)", "least_direct_gap_eV": 3.23, "least_direct_gap_at": "zone-boundary point k = (0.5, 0, −0.5)", "band_gap_with_spin_orbit_eV": 3.06}, "ground_state": {"method": "r²SCAN+rVV10", "program": "dft", "energy_above_hull_meV_per_atom": 388, "band_gap_eV": 2.18, "magnetic_order": "none"}, "notes_on_the_results": {"notes": ["Spin–orbit coupling doesn't change the gap in r²SCAN on this structure, and so is taken not to change HSE06's.", "The remaining notes are on the crystal's structure and ground state.", "Its volume ends 6% smaller than in the measured structure from which it began. The calculation leaves out thermal and zero-point expansion."]}, "run_times": {"this_property": ["HSE06 single point with band energies (36 atoms, 36 k-points, bands at 8 k-points): 21 s on 16 vCPUs (AMD EPYC).", "r²SCAN single point, 2 runs (36 atoms): 6 s (36 k-points) and 11 s (120 k-points) on 16 vCPUs (AMD EPYC).", "r²SCAN single point with band energies, 3 runs (36 atoms, 36 k-points): from 8 s (bands at 30 k-points) to 9 s (bands at 60 k-points) on 16 vCPUs (AMD EPYC), summing to 26 s.", "r²SCAN+SOC single point with band energies (36 atoms, 36 k-points, with a search for the band edges over many further k-points): 16 s on 16 vCPUs (AMD EPYC).", "Together these used 21 vCPU-minutes.", "Of these, the runs added for a study of the band edges with spin–orbit coupling (methods run: r²SCAN, r²SCAN+SOC) used 16 vCPU-minutes.", "A calculation may also rest on runs that weren't added for it."]}}